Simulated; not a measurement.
{"formula": "Mg3OsO6", "space_group": "R-3", "property": "relaxed structure and formation energy", "method": {"name": "r²SCAN", "program": "dft", "known_error": "On oxides and halides in our tests, it missed measured formation enthalpies by 0.07 eV per atom and volumes by 1% on average. Its competing phases and elements may have used any of our builds. Put on one zero, their energies agreed within 0.13 meV per atom in nine of ten, but about one magnetic run in fifty ended in another state."}, "notes": ["A learned potential took the relaxation's first steps, and DFT finished it. No distortion of lower symmetry was looked for, except any that an order of spins or orbitals brings, so the crystal may be unstable against one.", "The values with spin–orbit coupling rest on a further run, with no atom moved and the spins started along c. All the others leave it out.", "The hull is built from a list of measured and predicted phases of these elements, in the same method. Most of those were relaxed by a learned potential and then loosely by DFT, which in a few left the potential's cell as it was.", "In our tests the cohesive energies of 22 transition metals missed by 0.4 eV per atom on average, and a compound carries its elements' errors in proportion.", "The states at the Fermi level are averaged over about 0.1 eV.", "A label such as Os1 counts that element's sites, in the structure's order.", "The formation energy is relative to hcp Mg, hcp Os and O₂ molecules.", "Our list of phases has no other structure of this formula, so none was compared.", "Without a U, r²SCAN can turn an insulating oxide or halide with moments into a metal.", "The magnetic orders were compared without spin–orbit coupling, which is strong on Os, and can change which is lowest.", "r²SCAN can give a metal moments that are too large, or that the real one lacks, and can choose the wrong order."], "caution": "Some of these results are doubtful; see the notes after them.", "structure": {"cell": {"a": 8.583, "c": 10.158}, "sites": [["Mg", "18f", 0.0403, 0.2665, 0.2066], ["Os", "3a", 0, 0, 0], ["Os", "3b", 0, 0, 0.5], ["O", "18f", 0.0213, 0.1864, 0.8839], ["O", "18f", 0.0237, 0.1977, 0.3982]], "relaxed_in": "r²SCAN", "before_relaxation": {"source": "a calculated one from the Alexandria database", "space_group": "R-3", "cell": {"a": 8.683, "c": 10.286}, "sites": [["Mg", "18f", 0.0406, 0.2664, 0.2068], ["Os", "3a", 0, 0, 0], ["Os", "3b", 0, 0, 0.5], ["O", "18f", 0.0215, 0.1866, 0.8838], ["O", "18f", 0.0244, 0.1985, 0.3983]]}}, "values": {"formation_energy_eV_per_atom": -2.207, "energy_above_hull_meV_per_atom": 23, "cohesive_energy_eV_per_atom": 5.24, "band_gap_eV": 0.0, "states_at_fermi_level_per_eV_per_atom": 0.32, "unenhanced_sommerfeld_coefficient_mJ_per_K2_per_mol_of_atoms": 0.76, "density_g_per_cm3": 5.52, "volume_Å3_per_atom": 10.8, "magnetic_order": "ferromagnetic", "kind_of_order_is_decided_in_this_method": true, "net_moment_μB_per_formula_unit": 2.0, "formation_energy_with_spin_orbit_eV_per_atom": -2.212, "band_gap_with_spin_orbit_eV": 0.0, "states_at_fermi_level_with_spin_orbit_per_eV_per_atom": 0.3, "dimensions_of_bonding": 3, "is_polar": false, "nearest_neighbours_Å": {"Os–O": 1.91, "Mg–O": 2.02}, "neighbours": {"Mg": "6 O at 2.02 to 2.22 Å", "Os1": "6 O at 1.92 Å [OsO₆ octahedron, angles 86 to 94°]", "Os2": "6 O at 1.91 Å [OsO₆ octahedron, angles 87 to 93°]", "O1": "1 Os at 1.92 Å and 3 Mg (1 at 2.02, 1 at 2.07 and 1 at 2.16 Å)", "O2": "1 Os at 1.91 Å and 3 Mg (1 at 2.02, 1 at 2.18 and 1 at 2.22 Å)"}, "shortest_distances_of_other_pairs_Å": {"Mg–Os": 2.99, "Mg–Mg": 3.18}, "lowest_mixture_of_other_formulas": [{"formula": "MgO", "space_group": "Fm-3m", "share_of_atoms": 0.533, "formation_energy_eV_per_atom": -2.973, "structure_is_from": "the Materials Project"}, {"formula": "MgOs2O6", "space_group": "P4_2/mnm", "share_of_atoms": 0.3, "formation_energy_eV_per_atom": -1.58, "structure_is_by_analogy": true}, {"formula": "OsO4", "space_group": "C2/c", "share_of_atoms": 0.167, "formation_energy_eV_per_atom": -1.023, "structure_is_from": "the Materials Project"}], "energy_above_that_mixture_meV_per_atom": 23}, "notes_on_the_results": {"notes": ["Through its 6 O, Mg shares edges with 4 Mg and 2 Os, and corners with 4 Mg (Mg–O–Mg 119 to 122°) and 2 Os. Through its 6 O, each Os shares edges with 6 Mg, and corners with 6 Mg.", "The relaxed crystal is itself among the listed phases, one from Alexandria.", "The Os ions lie on a symmetry axis and, by a rough count from the net moment, may have their d level partly filled. Uniform strains that split it led to no clearly lower state, but no run started from a Jahn–Teller distortion that alternates from ion to ion. So r²SCAN could have missed a gap that needs such a distortion, or an order of the orbitals or charges."]}, "run_times": {"relaxation_and_ground_state": ["The learned potential PET-MAD, first guess at the structure, which DFT may not use (20 atoms): 19 s on 4 vCPUs (AMD EPYC).", "r²SCAN single point, 13 runs: from 12 s (20 atoms, 128 k-points, light settings) to 3.1 min (20 atoms, 432 k-points, spin-polarised) on 4 vCPUs, summing to 12 min.", "r²SCAN single point, 2 runs (80 atoms, 32 k-points, spin-polarised, light settings): 42 to 45 s each on 16 vCPUs (Intel Xeon 6975P-C).", "r²SCAN single point, 3 runs (spin-polarised): from 4 s (40 atoms, 112 k-points) to 10 s (80 atoms, 128 k-points) on one H100 GPU, summing to 20 s.", "r²SCAN relaxation (20 atoms, 196 k-points, spin-polarised, 6 steps): 65 s on 4 vCPUs (Intel Xeon 6975P-C).", "r²SCAN relaxation, 3 runs (spin-polarised): from 2.4 min (40 atoms, 96 k-points, 6 steps) to 3.3 min (40 atoms, 90 k-points, 10 steps) on 16 vCPUs (Intel Xeon 6975P-C), summing to 8.6 min.", "r²SCAN single point with band energies (20 atoms, 8×8×8 k-mesh, bands at 178 k-points, spin-polarised): 4 s on one H100 GPU.", "r²SCAN single point with band energies (20 atoms, 8×8×8 k-mesh, bands at 10 k-points, spin-polarised): 76 s on 4 vCPUs (Intel Xeon 6975P-C).", "r²SCAN single point with density of states (20 atoms, 108 k-points, 864-point k-mesh for the density of states, spin-polarised): 27 s on 4 vCPUs (AMD EPYC 9R45).", "r²SCAN+SOC single point with density of states (20 atoms, 108 k-points, 864-point k-mesh for the density of states): 37 s on 16 vCPUs (AMD EPYC 9R45).", "Together these used 3.8 vCPU-hours and 24 s of an H100."]}}